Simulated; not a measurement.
{"formula": "TlPu(AsO4)2", "space_group": "C2/m", "property": "relaxed structure and formation energy", "method": {"name": "r²SCAN", "program": "dft", "known_error": "On compounds of Pa to Cm in our tests, with or without rVV10, it missed over 50 measured formation enthalpies by 0.07 to 0.08 eV per atom and 147 volumes by 2.2% on average."}, "notes": ["A learned potential took the relaxation's first steps, and DFT finished it. No distortion of lower symmetry was looked for, except any that an order of spins or orbitals brings, so the crystal may be unstable against one.", "The values with spin–orbit coupling rest on a further run, with no atom moved and the spins started along c. All the others leave it out. With Pa to Cm we haven't tested the coupling's effect on the formation energy against measurement, and it can differ much between functionals and between programs.", "The hull is built from a list of measured and predicted phases of these elements, in the same method. Most of those were relaxed by a learned potential and then loosely by DFT, which in a few left the potential's cell as it was.", "In our tests the cohesive energies of Th to Cm missed by up to 1 eV per atom.", "Without spin–orbit coupling, which lowers free atoms of Tl, Pb, Bi and Po, the cohesive energy is too high.", "The density takes Pu's mass number as 244.", "A label such as O1 counts that element's sites, in the structure's order.", "Our list of phases has no other structure of this formula, so none was compared.", "A partly filled 5f shell has several states in r²SCAN, and a calculation can end in one that is up to 0.1 eV per atom above the lowest, with another gap and another ranking of the magnetic orders.", "The moments on plutonium are the spins alone, without the orbital moment, which opposes the spin and is usually as large or larger. The real moments on plutonium, and their order, may be quite different, or they may vanish.", "Plutonium has no stable isotope, so this crystal is radioactive.", "r²SCAN can choose the wrong magnetic order, or give one to a crystal that really has none."], "caution": "Some of these results are doubtful; see the notes after them.", "structure": {"cell": {"a": 8.757, "b": 5.73, "c": 8.426, "beta": 93.76}, "sites": [["Tl", "2a", 0, 0, 0], ["Pu", "2c", 0, 0, 0.5], ["As", "4i", 0.3691, 0, 0.7147], ["O", "4i", 0.2374, 0, 0.5534], ["O", "4i", 0.303, 0, 0.8907], ["O", "8j", 0.0198, 0.2608, 0.3186]], "relaxed_in": "r²SCAN", "before_relaxation": {"source": "a calculated one from the Alexandria database", "space_group": "C2/m", "cell": {"a": 9.045, "b": 5.808, "c": 8.625, "beta": 92.13}, "sites": [["Tl", "2a", 0, 0, 0], ["Pu", "2c", 0, 0, 0.5], ["As", "4i", 0.3598, 0, 0.713], ["O", "4i", 0.2271, 0, 0.5583], ["O", "4i", 0.2963, 0, 0.8912], ["O", "8j", 0.0307, 0.2596, 0.3234]]}}, "values": {"formation_energy_eV_per_atom": -1.746, "energy_above_hull_meV_per_atom": 77, "cohesive_energy_eV_per_atom": 4.56, "band_gap_eV": 1.02, "gap_is_direct": true, "least_direct_gap_eV": 1.02, "density_g_per_cm3": 5.72, "volume_Å3_per_atom": 17.58, "magnetic_order": "ferromagnetic", "kind_of_order_is_decided_in_this_method": false, "net_moment_μB_per_formula_unit": 3.0, "formation_energy_with_spin_orbit_eV_per_atom": -1.757, "band_gap_with_spin_orbit_eV": 1.08, "dimensions_of_bonding": 3, "is_polar": false, "nearest_neighbours_Å": {"As–O": 1.63, "Pu–O": 2.1, "Tl–O": 2.87}, "neighbours": {"Tl": "10 O (2 at 2.87, 4 at 3.07 and 4 at 3.44 Å)", "Pu": "6 O (2 at 2.10 and 4 at 2.15 Å) [PuO₆ octahedron]", "As": "4 O (1 at 1.63, 2 at 1.71 and 1 at 1.72 Å) [AsO₄ tetrahedron, angles 103 to 117°]", "O1": "1 As at 1.72 Å and 1 Pu at 2.10 Å", "O2": "1 As at 1.63 Å and 3 Tl (1 at 2.87 and 2 at 3.44 Å)", "O3": "1 As at 1.71 Å, 1 Pu at 2.15 Å and 1 Tl at 3.07 Å"}, "lowest_mixture_of_other_formulas": [{"formula": "TlAs2O6", "space_group": "P-31m", "share_of_atoms": 0.75, "formation_energy_eV_per_atom": -1.237, "structure_is_from": "OQMD"}, {"formula": "PuO2", "space_group": "Fm-3m", "share_of_atoms": 0.25, "formation_energy_eV_per_atom": -3.581, "structure_is_from": "the Materials Project"}], "energy_above_that_mixture_meV_per_atom": 77}, "notes_on_the_results": {"notes": ["Through its 10 O, Tl shares edges with 6 Tl, 2 Pu and 4 As, and corners with 2 As. Through its 6 O, Pu shares edges with 2 Tl, and corners with 6 As. Through its 4 O, As shares edges with 2 Tl, and corners with 1 Tl and 3 Pu.", "The formation energy is relative to hcp Tl, distorted δ-Pu (not its usual form, antiferromagnetic in r²SCAN, unlike the real metal), black As (not its usual form) and O₂ molecules.", "The magnetic order is undecided, since an order that lay near or below parallel spins in rougher runs has no final run on this structure.", "A distortion to a lower symmetry shifts atoms by up to 0.06 Å, which is averaged out in the structure that is given.", "The band gap is direct, at the zone-boundary point k = (1, 0, −0.5). Both edges of the gap belong to the majority spin. The conduction bands are as low at the zone-boundary point k = (1, 0, 0), to within 0.01 eV. r²SCAN puts the filled 5f levels of plutonium too high and the empty ones too low, so the real gap may be much wider than r²SCAN's, as it was by 1.5 to 2 eV in our tests of three dioxides. Here k is in the reciprocal axes of the conventional cell."]}, "run_times": {"relaxation_and_ground_state": ["The learned potential PET-OMat, first guess at the structure, which DFT may not use (12 atoms): 11 s on 4 vCPUs (Intel Xeon).", "r²SCAN single point, 7 runs (12 atoms): from 15 s (63 k-points, light settings) to 65 s (48 k-points, spin-polarised) on 4 vCPUs (Intel Xeon), summing to 4.8 min.", "r²SCAN single point, 14 runs (spin-polarised): from 7 s (24 atoms, 32 k-points, light settings) to 2.8 min (24 atoms, 36 k-points, light settings) on 16 vCPUs, summing to 11 min.", "r²SCAN relaxation, 5 runs (spin-polarised): from 54 s (12 atoms, 196 k-points, 2 steps) to 20 min (24 atoms, 24 k-points, 12 steps) on 16 vCPUs (Intel Xeon), summing to 36 min.", "r²SCAN relaxation, with its SCF unconverged (24 atoms, 24 k-points, spin-polarised): 40 s on 16 vCPUs (AMD EPYC).", "r²SCAN single point with band energies, 2 runs (12 atoms, 196 k-points, spin-polarised): 35 s (bands at 136 k-points) and 48 s (bands at 45 k-points) on 16 vCPUs (AMD EPYC).", "r²SCAN single point with band energies (12 atoms, 32 k-points, bands at 17 k-points, spin-polarised): 83 s on 4 vCPUs (Intel Xeon).", "r²SCAN+SOC single point with band energies (12 atoms, 32 k-points, bands at 17 k-points): 1.9 min on 16 vCPUs (Intel Xeon).", "Together these used 14 vCPU-hours."]}}